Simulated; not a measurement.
{"property": "adsorption energy", "adsorbate": "CF2", "adsorbate_name": "difluorocarbene", "adsorbate_formula": "CF2", "surface": "bare Ta(110)", "series": ["Adsorption of CF2 on the close-packed faces of bare metals, changing the metal"], "definition": "The energy of the slab with one adsorbate, less those of the relaxed clean slab and the free adsorbate, so that a negative one means binding. It has no zero-point, thermal or spin–orbit term.", "method": "Plane-wave PAW DFT, with a dipole correction and Gaussian smearing of 0.2 eV, extrapolated to none. r²SCAN+rVV10 relaxed the slabs at a cutoff of 570 eV with a shifted 3×3 mesh. rev-vdW-DF2 and vdW-DF2 each relaxed the lowest structure and its references again, with no search of its own (so a looser form may be lower in it) and with the slab scaled to its own lattice, at 510 eV (570 for vdW-DF2). The free adsorbate is in a box, at Γ with 0.01 eV of smearing. The DFT code's cutoffs are the middle of a smooth edge, and its single points have its search for lower electronic states. The slab's runs have no spin.", "slab": "The slab was cut from the bulk crystal, with 4 atomic layers. The lowest 2 are held at the bulk's places. Its cell has 64 Ta, and one adsorbate on one side, which is 0.81 per nm².", "search": "The learned potential PET-MAD with D3 and another learned potential proposed poses from 208 starts and 24 further moves. DFT took a few steps in 13 trials, and went on to relax 3. The search was for the whole molecule, and didn't look for its reactions, whose products may lie much lower. Starts were put in contact, so a barrier may lie between the gas and a structure here.", "known_errors": "Against 21 measured energies of atoms, CH₃, CO and NO on late transition metals, most at a higher coverage than ours, r²SCAN+rVV10 failed our check. It missed them by 0.55 eV on average (23% of their mean), always binding too strongly, and changes between like cases by 0.14 eV (38%). The other methods' errors in the energies were 20% in rev-vdW-DF2, 8% in vdW-DF2 and 8% in RPBE. For CO and NO alone r²SCAN+rVV10's error was 51%, and it put CO on another site on 4 of 5 metals where it is measured on top. None of those adsorbates had F. Against the RPA on its own structures, on Cu, Ru, Mo and TiN, r²SCAN+rVV10 bound molecules more strongly by 0.42 eV on average (44%, in 38 cases), and atoms and radicals by 0.45 eV (12%, in 17). rev-vdW-DF2 did so by 21% and 13%. In 70 random cases, two searches that were at least as thorough as this one differed by over 0.05 eV in five (by up to 1.2 eV, or about 50%), and in a sixth only one of them found a minimum with the molecule whole. So a lower structure is missed in a few per cent or more. In 25 cases, 1.3 to 2 times the area moved the energy by 0.02 eV on average (1%), and 0.19 at most. On ten metallic faces two more held layers moved CO's and O's energies by 0.06 eV on average (2%), and by 0.13 at most.", "adsorption_energy_eV": {"r²SCAN+rVV10": -2.93, "rev-vdW-DF2": -2.56, "vdW-DF2": null}, "why_null": {"vdW-DF2": "It didn't keep this form in that functional. It is split into C (bonded to the surface's Ta) and 2 × F (bonded to the surface's Ta). Within the adsorbate 2 C–F bonds opened."}, "agreement": "The 2 functionals agree on the sign. They span 0.37 eV, or 13% of r²SCAN+rVV10's value.", "lower_product_from_another_start": {"about": "So in r²SCAN+rVV10 the whole adsorbate is at best metastable. The barrier to this wasn't calculated and may be high, and other products may lie lower.", "binding": "It is split into CF (bonded to the surface's Ta) and F (bonded to the surface's Ta). Within the adsorbate 1 C–F bond opened.", "energy_from_the_same_zero_eV": {"r²SCAN+rVV10": -6.21, "rev-vdW-DF2": -5.62, "vdW-DF2": -5.3}}, "in_r²SCAN+rVV10": {"geometry": {"about": "A bond here is a distance within 0.4 Å of the sum of two covalent radii, or 0.3 Å with H.", "binding": "Its C is bonded to 3 Ta of the surface; 2 of its F are each bonded to 1 Ta of the surface.", "bonds_to_the_surface": {"adsorbate C (which had bonds to 2 F) to surface Ta": {"ang": [2.08, 2.44, 2.44], "bond_index_ICOBI": [0.86, 0.31, 0.3]}, "adsorbate F (which had bonds to 1 C) to surface Ta": {"ang": [2.26, 2.26], "bond_index_ICOBI": [0.21, 0.21]}}, "height_of_its_lowest_C_over_the_outermost_Ta_ang": 1.61, "its_most_changed_bonds_free_and_adsorbed_ang": {"C–F": [[1.305, 1.459], [1.305, 1.458]]}, "angles_free_and_adsorbed_deg": {"at its bonded C": [[104.5], [98.1]]}, "largest_move_in_the_slab_but_for_H_ang": {"Ta": 0.15}, "shortest_distance_to_its_periodic_images_ang": 10.26}, "parts_of_the_energy_eV": {"straining_the_slab": 0.24, "straining_the_adsorbate": 0.76, "joining_the_two_in_those_shapes": -3.93}, "rVV10's_term_within_the_whole_eV": -0.21, "bader_charges_e": {"net_on_the_adsorbate's_atoms": -1.18, "at_its_closest_bonds_before_and_after": {"adsorbate C (which had bonds to 2 F)": [1.37, 0.11], "adsorbate F (which had bonds to 1 C)": [-0.69, -0.65], "surface Ta": [-0.13, 0.41]}}, "dipole_of_the_free_adsorbate_debye": 0.68, "work_function_clean_and_covered_eV": [4.98, 4.89], "d_band_centre_of_the_clean_site_from_the_fermi_level_eV": {"Ta": 1.24}, "vibrations": {"about": "Harmonic and unscaled. The slab is fixed. Modes against the surface are rough, and those under 100 cm⁻¹ aren't listed.", "free_per_cm": [1214, 1086, 669], "adsorbed_per_cm": [747, 600, 500, 360, 311, 252, 137, 132], "change_of_zero_point_energy_on_adsorption_eV": 0.01}, "structure": {"about": "In Å, from the slab's nearest atom, with z along the outward normal.", "cell_ang": [[11.41, 0.0, 0.0], [-3.803, 10.757, 0.0], [0.0, 0.0, 24.0]], "adsorbate": ["C -1.15 0.82 1.53", "F -1.06 2.10 2.21", "F -2.34 0.30 2.21"], "nearest_atoms_of_the_slab": ["Ta 0.00 0.00 0.00", "Ta -2.92 0.03 0.04", "Ta -1.00 2.75 0.04", "Ta -3.90 2.76 -0.14", "Ta 1.85 2.71 -0.12", "Ta -1.94 -2.65 -0.12", "Ta -1.94 1.37 -2.31", "Ta -5.74 0.05 -0.11", "Ta -1.96 5.40 -0.11", "Ta 2.85 0.01 -0.10"]}}, "as_the_other_functionals_relaxed_it": {"rev-vdW-DF2": {"lattice_longer_by_percent": 0.2, "bond_from_its_C_to_Ta_ang": 2.1}}, "orbital_levels_from_the_vacuum_eV": {"about": "An empty level within 1.2 eV of the vacuum is left out.", "r²SCAN+rVV10": {"free_adsorbate": {"highest_filled": -7.59, "lowest_empty": -3.33}}}, "runs_below": "They are those on the slab with its adsorbate, and any that ran out of memory. The references' had like inputs, and are left out with their warnings. The first steps were stopped after six on purpose, which the DFT code can call a failure.", "run_times": ["relaxations with a learned potential, and not DFT (67 atoms): 26 s on one shared H100.", "search for poses with the learned potential PET-MAD-S 1.6.0 and D3 (67 atoms): 302 s on 16 vCPUs (AMD EPYC).", "run in the DFT code that needed more memory, 14 runs: 161 to 891 s each on 8 vCPUs (AMD EPYC).", "r²SCAN+rVV10 first steps from several poses in the DFT code, 4 runs (67 atoms): 396 to 2,424 s each on 16 vCPUs (AMD EPYC).", "r²SCAN+rVV10 relaxation, 2 runs (67 atoms): 725 to 1,213 s each on 16 vCPUs (AMD EPYC).", "r²SCAN+rVV10 forces at displaced structures, for vibrations, in the DFT code (67 atoms): 3,045 s on 16 vCPUs (AMD EPYC).", "r²SCAN+rVV10 single point (67 atoms): 674 s on 16 vCPUs (AMD EPYC).", "r²SCAN+rVV10 single point (67 atoms): 1,092 s on 8 vCPUs (AMD EPYC).", "rev-vdW-DF2 relaxation, 2 runs (67 atoms): 445 to 624 s each on 8 vCPUs (AMD EPYC).", "rev-vdW-DF2 single point, 2 runs (67 atoms): 150 to 232 s each on 8 vCPUs (AMD EPYC, Intel Xeon).", "vdW-DF2 relaxation, 2 runs (67 atoms): 364 to 778 s each on 16 vCPUs (AMD EPYC).", "vdW-DF2 single point, 2 runs (67 atoms): 193 to 369 s each on 8 vCPUs (AMD EPYC)."]}